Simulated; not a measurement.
{"formula": "Na3LiWO5", "space_group": "P-1", "property": "effective masses", "method": {"name": "r²SCAN without spin–orbit coupling or phonons, as the bare bands' conductivity masses, averaged over each edge's carriers at 300 K", "program": "The DFT code and BoltzTraP2 26.3.1"}, "notes": ["A carrier's mass is the harmonic mean over directions.", "The distance to the next band is the least at one k-point, among the states within 0.1 eV of the edge.", "Spin–orbit coupling on its heavy atoms can change the masses markedly.", "Values are capped at 50 mₑ. A heavier mass is only rough, and the interpolation's noise can make it far too light.", "Coordinates of k are in the reciprocal axes of the conventional cell.", "The remaining notes are on the crystal's structure and ground state.", "In a wide-gap oxide of Ti, V, Nb, Ta, Mo or W, the gap in r²SCAN is typically 0 to 15% below the measured edge of absorption, by our tests."], "caution": "Some of these results are doubtful; see the notes after them.", "structure": {"cell": {"a": 5.612, "b": 5.996, "c": 7.48, "alpha": 76.5, "beta": 71.82, "gamma": 73.55}, "sites": [["Na", "2i", 0.019, 0.2466, 0.4896], ["Na", "2i", 0.174, 0.0541, 0.1143], ["Na", "2i", 0.2009, 0.5477, 0.0995], ["Li", "2i", 0.3901, 0.8574, 0.6556], ["W", "2i", 0.4007, 0.3392, 0.7077], ["O", "2i", 0.1472, 0.1676, 0.772], ["O", "2i", 0.1518, 0.6201, 0.7749], ["O", "2i", 0.3455, 0.9202, 0.3931], ["O", "2i", 0.3492, 0.4496, 0.4236], ["O", "2i", 0.4879, 0.2686, 0.9325]], "relaxed_in": "r²SCAN", "starting_structure": "a calculated one from the Materials Project"}, "values": {"electron_mass_mₑ": 5.7, "electron_masses_by_direction_mₑ": {"at 7° from b": 3.3, "at 15° from [101]": 7.2, "at 13° from [10−1]": 11}, "electron_density_of_states_mass_mₑ": 7.8, "effective_density_of_conduction_states_at_300_K_per_cm3": 5.5e+20, "conduction_bottom_at": "zone-boundary point k = (0.5, 0, 0)", "distance_to_the_next_conduction_band_eV": 0.03, "hole_mass_mₑ": 4.7, "hole_masses_by_direction_mₑ": {"at 2° from b": 1.8, "at 3° from the normal to the bc plane": 13, "at 13° from c": "over 50"}, "hole_density_of_states_mass_mₑ": 8.8, "effective_density_of_valence_states_at_300_K_per_cm3": 6.5e+20, "valence_top_at": "zone-boundary point k = (0.5, 0, 0)", "distance_to_the_next_valence_band_eV": 0.0}, "ground_state": {"method": "r²SCAN", "program": "dft", "energy_above_hull_meV_per_atom": 0, "magnetic_order": "none"}, "notes_on_the_results": {"notes": ["Holes, whose edge lies at the zone-boundary point k = (0.5, 0, 0): 1.83 mₑ at 2° from b, 12.9 at 3° from the normal to the bc plane and 84 at 13° from c, with a harmonic mean of 4.71. Their density-of-states mass, with all bands and valleys, is 8.79 mₑ. At the edge's own wavevector, the next band lies 0.08 eV lower. Among the states within 0.1 eV of the edge, that vertical distance falls to zero."], "on_the_method": {"known_error": "We have no test on bands as narrow as its electrons' and holes', whose masses depend strongly on the functional, and whose real carriers often hop as small polarons."}}, "run_times": {"this_property": ["r²SCAN single point with band energies, 5 runs (20 atoms, 48 k-points): from 14 s (bands at 122 k-points) to 18 s (bands at 320 k-points) on 16 vCPUs (AMD EPYC), summing to 78 s.", "BoltzTraP2, band interpolation and Boltzmann transport (20 atoms, 11 bands, 599 irreducible k-points): 16 s on 4 vCPUs (AMD EPYC).", "Together these used 22 vCPU-minutes."]}}